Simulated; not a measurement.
{"film": "amorphous In–Ga–Zn oxide (In:Ga:Zn = 1:1:2)", "defect": "an oxygen vacancy", "method": "Plane-wave PAW DFT in VASP 6.6.1, with the potentials In_d, Ga_d_GW, Zn, O and H, at 450 eV, in a periodic amorphous cell of about 72 metal atoms, made self-consistent at the one k-point (¼, ¼, ¼). Each run begins with a rough one in PBEsol, which in a charged cell gives a BRMIX warning, as it starts from neutral atoms. Every run is a single point at a structure that r²SCAN relaxed in our DFT code, in a cell that a learned potential had quenched. A defect's structure is a minimum from a search about one site. It needn't be the lowest there, nor its charge the stable one. The cell has one defect for about 100 O, and a uniform background cancels any charge. Its O are matched to the perfect film's by the least movement, which also names any vacant site, and a distance from the defect is from the nearest of that site and its H. The O K edge is the absorption of X-rays by one O's 1s electron, in the dipole approximation, as the mean of three polarisations. The cell is made self-consistent, without spin, with a whole 1s electron or half of one taken from that O and from the cell, in the meta-GGA r²SCAN or LAK. With that density held, the empty levels are found at four special k-points. A line's energy is its level, plus the cost in total energy of the whole hole in the same functional, plus one constant for each method, which puts crystalline ZnO's highest peak at 537.6 eV, the median of seven published spectra, which span 1.1 eV. Lines are Gaussians, 1 eV wide at half height, and there are no vibrations or excitations of a second electron. Everything is for 528 to 548 eV. The edge is where the cross-section first reaches 0.25 Mb, the mean energy is weighted by it, and a peak is a maximum that stands out by 3% of the highest. An initial-state shift is the depth of r²SCAN's 1s level with no hole, less the mean in the perfect cell. For that, the levels of the half of the atoms that lie furthest from the defect are aligned with the perfect cell's. The O is the hydroxyl's, or at a vacancy the one within 4 Å whose level the vacancy changes most, up or down. It's compared with the O at the same site of the perfect film. A film's spectrum would be the mean over all its O. In, Ga and Zn count as bonded to O within 2.65, 2.35 and 2.5 Å, and to H within 2.45, 2.2 and 2.25, and H to O within 1.3.", "film's_making": "The film is modelled by 8 cubic, periodic and stoichiometric cells of 162 atoms, with no surface and no hydrogen of their own. A learned potential cooled each from a melt, at 30 K/ps from 1,900 to 700 K, at no pressure. Most compositions were cooled more slowly, but those like this one then tend to crystallise. r²SCAN relaxed the cells to zero pressure, though a cube keeps a shear stress of about 1 GPa, and aged them: it put a vacancy (neutral, and +2) or a proton at each O, or a hydride beside each metal atom, relaxed, undid that and relaxed again, and kept any form that was over 0.04 eV lower with no O–O or metal–metal bond. A wider search can still find lower ones. A sputtered or ALD film isn't made so, and its structure may differ.", "known_errors": "At three sites in r²SCAN with a whole hole, a 3×3×3 mesh in place of the four k-points changed the cross-section by 1% on average, and moved the edge and peaks by at most 0.1 eV, though a faint peak can come or go. No larger cell was tried, and no second code has repeated a spectrum.", "lab_check": "Six measured peaks of crystalline β-Ga₂O₃, In₂O₃ and Mg(OH)₂ were compared with our nearest ones. On the scale that we had fixed beforehand, from the highest peaks of ZnO and MgO, r²SCAN's with a whole hole were 1.0 eV off on average, or 30% of the peaks' spacing, which misses our bar of 15%. That matched different peaks of MgO, so after seeing the spectra we set the scale here on ZnO alone. On it the miss is 0.5 eV (15%) with a whole hole in either functional, which is no fresh test. Half a hole does as well on the oxides, but gives no separate first peak in the hydroxide. The heights weren't checked, and we found no measured spectrum of a film like these or of a defect.", "series": "O K edges: oxygen vacancies in amorphous In–Ga–Zn oxide (In:Ga:Zn = 1:1:2)", "cell": {"name": "cell 5, site 81", "atoms_with_no_defect": "In18 Ga18 Zn36 O90", "side_Å": 12.83, "film's_density_g/cm³": 5.67}, "charge": "0", "metals_about_the_vacant_site_in_the_perfect_film": "InGaZn2", "atoms_within_4_Å_of_the_defect_or_described_below,_by_their_numbers_in_this_cell,_xyz_in_Å": "the vacant site: 0.00 0.00 0.00; Zn 38: -0.52 -1.62 -0.51; In 10: 1.50 0.34 -1.04; Zn 65: -1.63 0.59 -0.83; O 153: 1.08 2.20 0.25; Ga 18: 0.41 1.59 1.86; O 91: 0.67 0.01 2.81; O 93: -1.05 -2.35 1.42; O 85: -1.23 2.29 1.44; O 137: -1.08 2.38 -1.68; O 159: -3.20 0.55 0.26; O 72: 0.57 -2.78 -1.62; O 84: 1.12 0.75 -3.06; Zn 70: -1.16 -1.19 2.94; O 150: 1.76 -2.76 1.28; Zn 56: 2.23 -1.30 2.40; O 156: -2.22 -2.53 -1.06; O 77: 3.08 -1.14 -1.33; Zn 42: 2.31 -2.69 -0.56; O 143: -2.39 0.20 -2.73; In 6: -0.62 3.68 -0.08; O 73: 3.38 1.48 -1.05; Ga 28: 0.14 2.30 -3.09", "O": "atom 91", "is": "the most changed O within 4 Å", "neighbours_(and_how_many_O_each_metal_has)": "Ga at 1.86 Å (4 O), Zn at 2.07 Å (4 O), Zn at 2.19 Å (4 O), In at 2.20 Å (5 O)", "from_the_defect_Å": 2.89, "in_the_perfect_film": "Ga at 1.89 Å (5 O), Zn at 2.05 Å (4 O), Zn at 2.15 Å (4 O), In at 2.16 Å (5 O)", "moved_from_there_Å": 0.09, "initial-state_shift_in_r²SCAN_eV": 0.96, "of_which_the_change_from_the_perfect_film_eV": 0.23, "absorption_in_the_perfect_film": {"cross-section_in_Mb_at_every_0.5_eV_from_528_eV": {"r²SCAN, whole hole": "0.00 0.00 0.00 0.00 0.00 0.00 0.01 0.05 0.14 0.34 0.69 1.07 1.22 1.16 1.05 0.97 0.89 0.81 0.80 0.78 0.64 0.59 0.64 0.65 0.56 0.46 0.40 0.38 0.35 0.35 0.36 0.38 0.37 0.35 0.31 0.27 0.25 0.25 0.28 0.31 0.34", "r²SCAN, half a hole": "0.00 0.00 0.00 0.00 0.00 0.01 0.03 0.08 0.17 0.35 0.59 0.85 1.12 1.27 1.16 1.07 1.06 1.05 1.04 0.94 0.81 0.83 0.90 0.85 0.71 0.61 0.54 0.49 0.46 0.45 0.45 0.45 0.44 0.40 0.35 0.31 0.28 0.31 0.33 0.35 0.37", "LAK, whole hole": "0.00 0.00 0.00 0.00 0.00 0.00 0.01 0.06 0.15 0.38 0.75 1.07 1.16 1.11 1.03 0.96 0.87 0.80 0.78 0.72 0.61 0.57 0.60 0.62 0.54 0.44 0.39 0.36 0.34 0.33 0.35 0.36 0.35 0.34 0.30 0.27 0.25 0.25 0.29 0.31 0.33"}, "peaks_in_eV_(and_Mb)": {"r²SCAN, whole hole": "534.0 (1.22), 539.3 (0.66)", "r²SCAN, half a hole": "534.5 (1.27), 539.1 (0.90)", "LAK, whole hole": "533.9 (1.16), 539.4 (0.62)"}, "edge_eV": {"r²SCAN, whole hole": 532.32, "r²SCAN, half a hole": 532.25, "LAK, whole hole": 532.26}, "mean_energy_eV": {"r²SCAN, whole hole": 538.2, "r²SCAN, half a hole": 538.47, "LAK, whole hole": 538.16}}, "absorption_with_the_defect": {"cross-section_in_Mb_at_every_0.5_eV_from_528_eV": {"r²SCAN, whole hole": "0.00 0.00 0.00 0.00 0.00 0.00 0.01 0.05 0.15 0.33 0.72 1.22 1.27 1.03 0.96 1.02 1.00 0.93 0.88 0.83 0.68 0.58 0.57 0.56 0.48 0.39 0.36 0.36 0.34 0.32 0.33 0.33 0.30 0.28 0.27 0.26 0.24 0.22 0.23 0.26 0.29", "r²SCAN, half a hole": "0.00 0.00 0.00 0.00 0.00 0.00 0.02 0.08 0.18 0.32 0.58 0.99 1.32 1.22 1.04 1.04 1.11 1.17 1.19 1.07 0.88 0.83 0.85 0.78 0.64 0.54 0.51 0.47 0.42 0.41 0.41 0.37 0.34 0.33 0.32 0.29 0.25 0.26 0.28 0.29 0.31", "LAK, whole hole": "0.00 0.00 0.00 0.00 0.00 0.00 0.01 0.06 0.16 0.35 0.78 1.23 1.20 0.97 0.95 1.01 1.00 0.92 0.85 0.78 0.64 0.54 0.54 0.53 0.47 0.39 0.36 0.36 0.33 0.31 0.31 0.32 0.29 0.26 0.26 0.26 0.23 0.22 0.24 0.27 0.29"}, "peaks_in_eV_(and_Mb)": {"r²SCAN, whole hole": "533.8 (1.32), 535.6 (1.02)", "r²SCAN, half a hole": "534.1 (1.33), 536.9 (1.20)", "LAK, whole hole": "533.7 (1.28), 535.6 (1.02)"}, "edge_eV": {"r²SCAN, whole hole": 532.33, "r²SCAN, half a hole": 532.28, "LAK, whole hole": 532.3}, "mean_energy_eV": {"r²SCAN, whole hole": 537.92, "r²SCAN, half a hole": 538.18, "LAK, whole hole": 537.89}}, "change_from_the_perfect_film_eV": {"edge": {"r²SCAN, whole hole": 0.0, "r²SCAN, half a hole": 0.03, "LAK, whole hole": 0.04}, "mean energy": {"r²SCAN, whole hole": -0.28, "r²SCAN, half a hole": -0.28, "LAK, whole hole": -0.27}}, "run_times": ["r²SCAN ground state, with core levels and field gradients, in VASP, 2 runs (161 to 162 atoms): 443 to 559 s each on 16 vCPUs (AMD EPYC).", "r²SCAN single point with a core hole, and its absorption at that density, in VASP, 2 runs (161 to 162 atoms): 1,894 to 3,655 s each on 16 vCPUs (Intel Xeon).", "r²SCAN single point with half a core hole, and its absorption at that density, in VASP, 2 runs (161 to 162 atoms): 2,158 to 3,043 s each on 16 vCPUs (AMD EPYC).", "LAK single point with a core hole, and its absorption at that density, in VASP, 2 runs (161 to 162 atoms): 2,409 to 2,872 s each on 16 vCPUs (AMD EPYC, Intel Xeon).", "LAK ground state, with core levels and field gradients, in VASP, 2 runs (161 to 162 atoms): 591 to 755 s each on 16 vCPUs (AMD EPYC)."]}